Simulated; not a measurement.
{"formula": "Y2Cr2O7", "space_group": "I4_1/a", "property": "magnetocrystalline anisotropy and orbital moments", "method": {"name": "r²SCAN with spin–orbit coupling, in the projected form, by second variation, without the spins' canting", "program": "dft", "known_error": "Our tests hardly cover such a crystal, and so don't give its error. r²SCAN has no unique form for spins that can tilt. On 60 random magnets with small cells, in the DFT code but with older PAW data and coarser k-meshes, the spin–orbit part in its multicollinear form, which we trust less, differed from the projected form's by a median of 21%, and had the other sign for 6."}, "notes": ["The anisotropy is for 0 K, and includes the dipolar energy. We haven't tested the orbital moments against measurements.", "An element's sites are numbered as they come in the structure.", "The remaining notes are on the crystal's structure and ground state.", "r²SCAN+U can choose the wrong magnetic order, or give one to a crystal that really has none."], "caution": "Some of these results are doubtful; see the notes after them.", "values": {"anisotropy_constant_MJ_per_m3": 0.03, "anisotropy_energy_meV_per_magnetic_atom": 0.012, "easy_axis": "c", "direction_is_clear_of_the_known_error": false, "spin_magnetisation_T": 0.38, "orbital_moments_μB": {"spins along c": {"Cr": -0.029}, "spins along [0.54 1 0]": {"Cr": -0.029}}}, "structure": {"origin_choice": 2, "cell": {"a": 7.036, "c": 9.936}, "sites": [["Y", "8c", 0, 0, 0], ["Cr", "8d", 0, 0, 0.5], ["O", "4a", 0, 0.25, 0.125], ["O", "8e", 0, 0.25, 0.422], ["O", "16f", 0.2021, 0.0471, 0.6306]], "relaxed_in": "r²SCAN+U (U = 1 eV on Cr)", "starting_structure": "a calculated one from the Materials Project"}, "ground_state": {"method": "r²SCAN+U", "program": "dft", "energy_above_hull_meV_per_atom": 38, "magnetic_order": "ferromagnetic"}, "notes_on_the_results": {"notes": ["These values may be far off, even in sign, since it is an insulator whose Cr has 2 of one spin's d orbitals, and none of the other's, over 80% full.", "Spin–orbit coupling is added to the collinear state by second variation. In r²SCAN the spin moments within atomic spheres are Cr 1.72, O3 −0.03 μB. This calculation leaves out the U, so its moments and gap differ from the ground state's. Without spin–orbit coupling, and on a rough k-mesh, the gap is about 0.2 eV.", "The easiest direction comes out as c. Spins along [0.54 1 0] cost 0.0115 meV per magnetic atom more, and along [1 −0.54 0], the hardest, 0.0116. The barrier between the first two is K = 0.0301 MJ/m³, to within about 0.0002 from the k-points and their smearing. K is less than semilocal functionals usually miss by in an insulator, so which direction is easier isn't settled.", "In meV per magnetic atom, the energy along [0.54 1 0] less that along c is made of +0.0118 from spin–orbit coupling in second variation and −0.0003 from the dipolar fields between the atoms (without a sample's shape). Half the change in each element's spin–orbit energy is Y −0.0028, Cr +0.0090, O +0.0054. That splits what two elements cause together equally between them, and would add up to the first part if second order were exact.", "Orbital moments are means over a site's atoms, projected on orthogonalised (Löwdin) atomic orbitals, in second variation, and positive where parallel to the atom's spin.", "The anisotropy field 2|K|/M would be 0.199 T and the hardness 0.51, but no field, magnetic hardness or energy product is given as a value, since K's sign isn't settled.", "The dipolar part is summed over the spin density of the run without spin–orbit coupling. It leaves out each atom's field on itself, taking an atom to be all the points that lie nearest to it. With touching spheres as the atoms, it would be −0.0001 meV per magnetic atom, in place of −0.0003.", "In its projected form, r²SCAN sees the spin density only along the direction that is being tested, so a tilt of the spins away from that direction has no exchange field. Symmetry lets the spins cant when they lie along some of these directions. The projected form leaves out the energy of that canting, which can exceed the whole anisotropy, and reverse its sign. Second variation in the multicollinear form, which includes canting but can also give an ion a false anisotropy, above all one of spin ½, would make the whole energy along [0.54 1 0] less that along c +0.0276 meV per magnetic atom, in place of +0.0115.", "The finest k-mesh has 512 points, with a smearing of 0.05 eV. The directions are compared by their free energies at that smearing. The PAW data and the cutoff, of 594 eV, are the defaults of the DFT code.", "The remaining notes are on the crystal's structure and ground state.", "The crystal's relaxation began in space group P-1 with 22 atoms in the primitive cell, and ended within 0.03 Å of the higher symmetry of space group I4_1/a.", "Learned potentials relaxed some other structures of this formula and put them higher, and DFT didn't calculate them, so one may still be lower.", "In our tests on oxides of tetravalent or pentavalent Cr, so narrow a gap in r²SCAN with a U was typically a quarter of HSE06's. So it may be several times too narrow, though the only one that we could set against measurement was too wide."]}, "run_times": {"this_property": ["r²SCAN single point (22 atoms, 4×4×4 k-mesh, spin-polarised): 36 s on 8 vCPUs (Intel Xeon).", "NumPy and SciPy, dipolar sum over the spin density: 10 s on 8 vCPUs (Intel Xeon).", "r²SCAN single point with force-theorem magnetic anisotropy, continued from the converged state, 2 runs (22 atoms, 4×4×4 k-mesh, 8×8×8 k-mesh for the non-self-consistent bands, spin-polarised): 6.0 to 6.6 min each on 8 vCPUs (Intel Xeon).", "Together these used 1.8 vCPU-hours."]}}